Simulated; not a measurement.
{"formula": "Zn4CoO5", "space_group": "P3m1", "property": "surface energy and band edges", "of": {"face": "(1 1 -2 0)", "termination": "Zn4CoO5, with Zn4CoO5 at 1.62 Å beneath it as cut", "pattern": "1 of 2 that end so"}, "method": {"name": "r²SCAN+U (U = 2.3 eV on Co) on a slab", "program": "dft", "known_error": "Magnets with a gap are untested, and on ten faces of other crystals ionisation energies were on average 0.8 eV too low in r²SCAN and 0.4 eV off in HSE06, and up to 1.7 and 1.1 too low. No slab in those tests had a U."}, "notes": ["The slab was started in the crystal's magnetic order, and no other was tried at the face.", "The band edges are the crystal's own, and leave out the face's states in the gap.", "The moments are sizes, for each element's outermost atoms, however deep those lie. Each is within a sphere whose radius is about 0.4 of its atom's shortest bond, so a change in that bond at the face changes the value by that alone.", "The cut breaks 10.9 Zn–O (1.97 Å) and 2.7 Co–O (1.98 Å) bonds per nm², for the two new faces together.", "The slab is bare and stoichiometric. A learned potential (PET-OMat) chose its cut and starting positions, from which r²SCAN+U relaxed it, with its middle held. A reconstruction may have been missed.", "The remaining notes are on the crystal's structure and ground state.", "A non-collinear magnetic order, of which none was calculated, may be lower.", "In our tests on oxides, the gap in r²SCAN with a U missed measured ones by 0.5 eV on average, and was about as often too wide as too narrow.", "r²SCAN+U can choose the wrong magnetic order, or give one to a crystal that really has none."], "caution": "Some of these results are doubtful; see the notes after them.", "values": {"surface_energy_J_per_m2": 1.19, "ionisation_energy_eV": 5.79, "electron_affinity_eV": 4.83, "gap_at_face_eV": 0.75, "filled_surface_states_above_valence_top_eV": 0.22, "tensile_surface_stress_averaged_over_directions_N_per_m": -0.6, "outer_atoms_move_out_from_slab_middle_A": {"Co": -0.17, "O": 0.0, "Zn": -0.24}, "moment_within_spheres_of_topmost_atoms_μB": {"Co": 2.38}, "their_moment_within_spheres_in_the_crystal_μB": {"Co": 2.46}}, "structure": {"cell": {"a": 3.238, "c": 26.08}, "sites": [["Zn", "1a", 0, 0, 0], ["Zn", "1a", 0, 0, 0.2006], ["Zn", "1a", 0, 0, 0.4012], ["Zn", "1a", 0, 0, 0.6008], ["Zn", "1a", 0, 0, 0.8004], ["Zn", "1b", "1/3", "2/3", 0.501], ["Zn", "1b", "1/3", "2/3", 0.7006], ["Zn", "1b", "1/3", "2/3", 0.9002], ["Co", "1b", "1/3", "2/3", 0.1001], ["Co", "1b", "1/3", "2/3", 0.3008], ["O", "1a", 0, 0, 0.0757], ["O", "1a", 0, 0, 0.2764], ["O", "1a", 0, 0, 0.4772], ["O", "1a", 0, 0, 0.6767], ["O", "1a", 0, 0, 0.8763], ["O", "1b", "1/3", "2/3", 0.1767], ["O", "1b", "1/3", "2/3", 0.3774], ["O", "1b", "1/3", "2/3", 0.577], ["O", "1b", "1/3", "2/3", 0.7765], ["O", "1b", "1/3", "2/3", 0.9761]], "relaxed_in": "r²SCAN+U (U = 2.3 eV on Co)", "starting_structure": "a calculated one from the Materials Project", "slab": {"atoms": 240, "thickness_A": 19.4, "surface_cell": {"a": 5.61, "b": 26.08, "gamma": 90.0}}}, "ground_state": {"method": "r²SCAN+U", "program": "dft", "energy_above_hull_meV_per_atom": 2, "magnetic_order": "antiferromagnetic"}, "notes_on_the_results": {"notes": ["HSE06 wasn't run on this slab, and so gives no band edges, but it gives the crystal a gap of 1.88 eV.", "In the slab's middle, the orbitals that have a U started from the crystal's own filling. Near its faces they went on from a thinner slab's, which had started from that too. The free atoms were slightly shaken. Some or all of the outer Co ions ended in another filling than the crystal's. The outer ions' other fillings weren't searched, and one may lie lower.", "Another cut of this face gives 1.2 J/m².", "The remaining notes are on the crystal's structure and ground state.", "In its magnetic order, a distortion shifts atoms by up to 0.01 Å, which is averaged out in the structure that is given."]}, "run_times": {"this_property": ["The learned potential PET-OMat, first guess at the structure, which DFT may not use (80 atoms): 11 s on 4 vCPUs (Intel Xeon).", "The learned potential PET-OMat, screening and relaxations of candidate slabs, 5 runs: from 10 s (at most 96 atoms) to 7.3 min (at most 200 atoms, 4 faces) on 16 vCPUs (AMD EPYC), summing to 14 min.", "r²SCAN+U single point, 4 runs (240 atoms, 10 k-points, spin-polarised, cell with vacuum): 15 to 25 min each on 32 vCPUs (Intel Xeon), summing to 77 min.", "r²SCAN+U single point, 5 runs (spin-polarised): from 2.3 min (80 atoms, 60 k-points) to 15 min (160 atoms, 10 k-points, cell with vacuum) on 16 vCPUs, summing to 40 min.", "r²SCAN+U relaxation in a fixed cell, 4 runs (spin-polarised, 5 steps): from 6.7 min to 14 min (both of those: 160 atoms, 4 k-points, cell with vacuum) on 16 vCPUs, summing to 42 min.", "r²SCAN+U relaxation in a fixed cell, 4 runs (4 k-points, spin-polarised, cell with vacuum): from 14 min (240 atoms, 5 steps) to 56 min (240 atoms, 8 steps) on 32 vCPUs (Intel Xeon), summing to 1.8 h.", "r²SCAN+U single point with band energies, 3 runs (240 atoms, 10 k-points, spin-polarised, cell with vacuum): from 27 min (bands at 11 k-points) to 33 min (bands at 14 k-points) on 32 vCPUs (Intel Xeon), summing to 87 min.", "r²SCAN+U single point with band energies, 2 runs (80 atoms, bands at 1 k-point, spin-polarised): 51 s (12 k-points) and 58 s (30 k-points) on 16 vCPUs.", "r²SCAN+U single point, unfinished (160 atoms, 25 k-points, spin-polarised, cell with vacuum): 33 min on 32 vCPUs (Intel Xeon).", "r²SCAN+U single point, with its SCF unconverged, 2 runs (160 atoms, 25 k-points, spin-polarised, cell with vacuum): 6.6 to 17 h each on 32 vCPUs (Intel Xeon).", "r²SCAN+U single point, out of memory (160 atoms, 25 k-points, spin-polarised, cell with vacuum): 31 s on 32 vCPUs (Intel Xeon).", "HSE06 single point with band energies (80 atoms, 9 k-points, bands at 3 k-points, spin-polarised): 4.5 min on 32 vCPUs (AMD EPYC).", "Together these used 956 vCPU-hours.", "These runs were for 5 cuts of its faces together."]}}